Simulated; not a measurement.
{"formula": "Mg3ZrRh4", "space_group": "P4/mmm", "property": "electric field gradients and quadrupole couplings", "method": {"name": "r²SCAN", "program": "dft", "known_error": "In our tests on 74 crystals, 83 quadrupole couplings of various elements lay typically 10% from the measured ones, and within 25% four times in five, though small ones can be far off."}, "notes": ["The gradients are for atoms at rest. Vzz is the tensor's principal value of largest size. A coupling is the size of eQVzz/h, for the isotope's tabulated quadrupole moment Q (Stone, IAEA, INDC(NDS)-0833, 2021). A site's number counts its element's sites in the structure's order."], "caution": "Some of these results are doubtful; see the notes after them.", "values": {"sites": {"Mg1": {"Vzz_1e21_V_per_m2": 0.08, "asymmetry": 0.0, "Vzz_axis": "along c", "isotope": "25Mg", "quadrupole_coupling_size_MHz": 0.363, "highest_NQR_line_MHz": 0.109}, "Mg2": {"Vzz_1e21_V_per_m2": 0.05, "asymmetry": 0.0, "Vzz_axis": "along c", "isotope": "25Mg", "quadrupole_coupling_size_MHz": 0.259, "highest_NQR_line_MHz": 0.078}, "Mg3": {"Vzz_1e21_V_per_m2": 0.01}, "Zr": {"Vzz_1e21_V_per_m2": 0.42, "asymmetry": 0.0, "isotope": "91Zr", "quadrupole_coupling_size_MHz": 1.77, "highest_NQR_line_MHz": 0.532}, "Rh": {"Vzz_1e21_V_per_m2": -3.71, "asymmetry": 0.8}}}, "structure": {"cell": {"a": 4.43, "c": 6.283}, "sites": [["Mg", "1a", 0, 0, 0], ["Mg", "1b", 0, 0, 0.5], ["Mg", "1c", 0.5, 0.5, 0], ["Zr", "1d", 0.5, 0.5, 0.5], ["Rh", "4i", 0, 0.5, 0.2479]], "relaxed_in": "r²SCAN", "starting_structure": "a calculated one from the Open Quantum Materials Database"}, "ground_state": {"method": "r²SCAN", "program": "dft", "energy_above_hull_meV_per_atom": 0, "magnetic_order": "none"}, "notes_on_the_results": {"notes": ["At Mg1, a coarser mesh of k-points changes the gradient by 9%.", "At Zr and Rh, a coarser mesh of k-points may change the gradient by up to a quarter, or by 0.04 × 10²¹ V/m² where it is small.", "At Mg3 the asymmetry comes out as 0.00, with Vzz along c, and 25Mg's coupling and highest NQR line as 0.061 and 0.018 MHz. Only Vzz is given as a value, and it shows only that the gradient is near zero, since in a metal so small a one may be mostly the k-mesh's noise.", "Where the asymmetry is near 1, Vzz's sign and axis say little."]}, "run_times": {"this_property": ["r²SCAN single point with electric field gradients (8 atoms, 3,042 k-points): 13 s on 16 vCPUs (AMD EPYC).", "r²SCAN single point with electric field gradients (8 atoms, 1,372 k-points): 20 s on 4 vCPUs (AMD EPYC).", "Together these used 4.8 vCPU-minutes."]}}